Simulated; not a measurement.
{"formula": "SrLa2Al2O7", "space_group": "I4/mmm", "property": "point defect", "of": {"defect": "Mg on La's site"}, "method": {"name": "HSE06 supercell at one k-point, with the atoms held where r²SCAN left them after a search in PBEsol, and corrected for its size", "program": "VASP 6.6.1, with our DFT code for the band gap and the permittivities, and pydefect 0.10.1 for the correction", "known_error": "Only two deep acceptors' levels were checked, which were 0.06 and 0.13 eV deeper than measured; it binds localised holes less deeply than our study in r²SCAN, by up to 2 eV in the widest gaps."}, "notes": ["Charges from +1 to −1 were calculated, in a supercell of 108 atoms whose images lie 11.3 Å apart. There, at one mean-value k-point, away from Γ, VASP relaxed nine defect structures with PBEsol, and then, with r²SCAN, the best at each charge that the defect held. A relaxation stops, often at its first step in the second functional, once it is predicted to gain under 4 meV more in the first or 8 meV in the second, and that gain is counted. One that runs out of steps may have up to 50 meV left. The size correction (after Kumagai and Oba) uses a static permittivity of 20 to 26 by axis.", "This Mg has no valence electron left to give once the defect's charge is −1, so at +1 the further holes are on the host's atoms. Only the nearest neighbours are listed, so longer bonds may be left out.", "The remaining notes are on the crystal's structure and ground state.", "The gap in r²SCAN is typically 20 to 30% too narrow, by our tests."], "caution": "Some of these results are doubtful; see the notes after them.", "structure": {"cell": {"a": 3.751, "c": 20.582}, "sites": [["Sr", "2a", 0, 0, 0], ["La", "4e", 0, 0, 0.1801], ["Al", "4e", 0, 0, 0.4107], ["O", "2b", 0, 0, 0.5], ["O", "4e", 0, 0, 0.2992], ["O", "8g", 0, 0.5, 0.099]], "relaxed_in": "r²SCAN", "starting_structure": "a calculated one from the Materials Project"}, "values": {"host_band_gap_eV": 4.38, "stable_charges": null, "transition_levels": [{"charges": "+1/-1", "above_valence_band_eV": null, "below_conduction_band_eV": null}]}, "ground_state": {"method": "r²SCAN", "program": "our DFT code", "energy_above_hull_meV_per_atom": 8, "magnetic_order": "none"}, "notes_on_the_results": {"notes": ["VASP then ran HSE06 on three of the defect's structures and on the perfect cell, with the atoms held. Those are the states that were stable in r²SCAN or might become so, and the hybrid hasn't tested any other charge. The valence-band top is the perfect cell's highest level, moved by r²SCAN's step from its k-point to the true top, and the gap of 4.4 eV is HSE06's by our DFT code.", "As the Fermi level rises through the gap, the defect's charge seems to go from +1 to −1. (+1/−1) isn't settled: at a charge of 0, the study in r²SCAN, with self-interaction taken out, traps its hole, and the hybrid binds it less than that study does, and by under 0.6 eV if at all, on a structure from that study. Whatever that state's energy, the charges +1 and −1 cross 0.39 eV above the valence-band top and 3.99 eV below the conduction-band bottom, so the acceptor level is at least that deep. The charge of +1 may not be stable at all, since the state at a charge of 0 may lie lower.", "Counting from the valence-band top, the study from r²SCAN's energies, in the same gap, has (0/−1) at 0.83 eV. That study's energy at a charge of 0 isn't plain r²SCAN's, whose self-interaction tends to spread a carrier. The trapped hole's energy is taken from its orbital, as calculated in the same structure without that carrier.", "At a charge of −1, it has 5 O at 2.20 Å, where La had 9 O at 2.45 to 2.69 Å (of which 4 O are now 2.95 Å away), and lies 0.3 Å off the site. At a charge of +1, it has 4 O at 2.03 Å, where La had 9 O at 2.45 to 2.69 Å (of which 5 O are now 2.99 to 3.53 Å away), and lies 0.7 Å off the site, and 2 O atoms have moved 0.6 to 0.7 Å off their sites, and two O have formed a bond of 1.54 Å.", "At a charge of +1, HSE06 leaves a force of 0.8 eV/Å, net of any in the perfect cell, on an atom, so that state might gain up to some tenths of an eV by relaxing. With self-interaction taken out, the study in r²SCAN traps a hole 0.83 eV from the valence-band top, at a charge of 0. Methods can differ by half an eV or more on such a carrier, even on one structure.", "Much of the conduction-band bottom lies on La, whose 4f levels r²SCAN misplaces, so the defect's levels are less sure than usual.", "These further numbers aren't settled. A state at a charge of 0 isn't counted, since a carrier is bound less than in r²SCAN with its self-interaction taken out. If it is counted, then by HSE06's own states, at +1, 0 and −1, the metastable (0/−1) lies 0.37 eV above the valence-band top.", "No starting structure put a second hole into the first one's distortion, so a state with two may lie lower than any here, which would deepen its level or add one.", "HSE06 often makes so wide a gap too narrow, by a few tenths of an eV or, in the widest, by over 2 eV, so levels may lie further from one edge or both than is given, and one just inside the true gap may be missed."]}, "run_times": {"this_property": ["Our DFT code, r²SCAN single point (12 atoms, 72 k-points): 7 s on 4 vCPUs (Intel Xeon Platinum 8488C).", "Our DFT code, HSE06 single point with band energies (12 atoms, 49 k-points, bands at 4 k-points): 49 s on 16 vCPUs (AMD EPYC).", "Our DFT code, r²SCAN single point with band energies (12 atoms, 144 k-points, bands at 4 k-points): 8 s on 4 vCPUs (Intel Xeon).", "Our DFT code, r²SCAN DFPT Γ-point phonons, permittivity and Born charges with their ground state (12 atoms, 72 k-points, further k-points of its own for the field's response): 82 s on 4 vCPUs (Intel Xeon Platinum 8124M).", "pydefect, finite-size charge corrections, 18 runs: 2 to 5 s each on 4 vCPUs, summing to 49 s.", "Its runs, timed or not, include those on the perfect crystal, and the semilocal search for the defect's structures."]}}